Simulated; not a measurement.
{"formula": "Cs2AgNbSe4", "space_group": "Fddd", "property": "infrared spectrum", "method": {"name": "r²SCAN+rVV10, from the harmonic vibrations at Γ and the Born charges, with the response to a field in r²SCAN", "program": "dft", "known_error": "In our tests of r²SCAN on 200 measured infrared and Raman lines of 41 crystals, half of the frequencies were within 1.6% and nine in ten within 7%, soft ones worst, but no intensity was compared with a measurement."}, "notes": ["By symmetry, the optical modes are 4Ag + 6B1g + 7B2g + 7B3g, seen in Raman spectra alone; 5B1u + 6B2u + 6B3u, seen in infrared spectra alone; and 4Au, seen in neither.", "Only a few kinds of bond are examined in naming a mode's motion, so it may also stretch others.", "The lines are at their harmonic, transverse frequencies. Stability away from Γ wasn't calculated. Intensities are areas, averaged over directions and for a mole of the formula as it's written. A relative one has the largest as 100, and is null where symmetry forbids the line. Brackets give the direction of the field that is absorbed. Only the main shares of the kinetic energy are given.", "The remaining notes are on the crystal's structure and ground state.", "r²SCAN+rVV10 puts Cu's and Ag's filled d levels too high, so such a compound's gap is typically 0.6 to 1.1 eV too narrow, and can close."], "caution": "Some of these results are doubtful; see the notes after them.", "values": {"infrared_active_lines": 17, "strongest_line_cm-1": 309, "its_intensity_km_per_mol": 247, "total_intensity_km_per_mol": 613, "highest_polar_longitudinal_frequency_cm-1": 323, "lines": [{"frequency_cm-1": 17, "symmetry": "B3g", "relative_intensity": null, "raman_active": true, "kinetic_energy": "Cs 49%, Se 36%"}, {"frequency_cm-1": 20, "symmetry": "B2g", "relative_intensity": null, "raman_active": true, "kinetic_energy": "Se 43%, Ag 25%, Cs 20%"}, {"frequency_cm-1": 28, "symmetry": "B3g", "relative_intensity": null, "raman_active": true, "kinetic_energy": "Se 45%, Cs 37%"}, {"frequency_cm-1": 38, "symmetry": "B2u (∥ b)", "relative_intensity": 2, "raman_active": false, "kinetic_energy": "Cs 69%, Ag 16%"}, {"frequency_cm-1": 39, "symmetry": "B1g", "relative_intensity": null, "raman_active": true, "kinetic_energy": "Ag 57%, Se 34%"}, {"frequency_cm-1": 40, "symmetry": "B3u (∥ a)", "relative_intensity": 2, "raman_active": false, "kinetic_energy": "Cs 69%, Se 27%"}, {"frequency_cm-1": 42, "symmetry": "B2g", "relative_intensity": null, "raman_active": true, "kinetic_energy": "Cs 96%"}, {"frequency_cm-1": 49, "symmetry": "B1u (∥ c)", "relative_intensity": 1, "raman_active": false, "kinetic_energy": "Ag 55%, Se 30%"}, {"frequency_cm-1": 55, "symmetry": "B3u (∥ a)", "relative_intensity": 3, "raman_active": false, "kinetic_energy": "Se 78%, Cs 20%"}, {"frequency_cm-1": 57, "symmetry": "B1g", "relative_intensity": null, "raman_active": true, "kinetic_energy": "Cs 72%, Se 17%"}, {"frequency_cm-1": 57, "symmetry": "Ag", "relative_intensity": null, "raman_active": true, "kinetic_energy": "Cs 92%"}, {"frequency_cm-1": 63, "symmetry": "B2g", "relative_intensity": null, "raman_active": true, "kinetic_energy": "Se 52%, Ag 36%"}, {"frequency_cm-1": 63, "symmetry": "B3g", "relative_intensity": null, "raman_active": true, "kinetic_energy": "Se 65%, Cs 35%"}, {"frequency_cm-1": 65, "symmetry": "B1g", "relative_intensity": null, "raman_active": true, "kinetic_energy": "Se 59%, Cs 24%"}, {"frequency_cm-1": 66, "symmetry": "B2u (∥ b)", "relative_intensity": 0, "raman_active": false, "kinetic_energy": "Ag 39%, Cs 29%, Se 28%"}, {"frequency_cm-1": 67, "symmetry": "Au", "relative_intensity": null, "raman_active": false, "kinetic_energy": "Cs 98%"}, {"frequency_cm-1": 69, "symmetry": "B3u (∥ a)", "relative_intensity": 7, "raman_active": false, "kinetic_energy": "Cs 76%"}, {"frequency_cm-1": 70, "symmetry": "B1u (∥ c)", "relative_intensity": 16, "raman_active": false, "kinetic_energy": "Cs 51%, Se 37%"}, {"frequency_cm-1": 71, "symmetry": "B2u (∥ b)", "relative_intensity": 18, "raman_active": false, "kinetic_energy": "Cs 66%, Se 26%"}, {"frequency_cm-1": 73, "symmetry": "B3g", "relative_intensity": null, "raman_active": true, "kinetic_energy": "Cs 79%"}, {"frequency_cm-1": 73, "symmetry": "B2g", "relative_intensity": null, "raman_active": true, "kinetic_energy": "Cs 78%"}, {"frequency_cm-1": 100, "symmetry": "Au", "relative_intensity": null, "raman_active": false, "kinetic_energy": "Se 98%"}, {"frequency_cm-1": 102, "symmetry": "Ag", "relative_intensity": null, "raman_active": true, "kinetic_energy": "Se 92%"}, {"frequency_cm-1": 104, "symmetry": "B1u (∥ c)", "relative_intensity": 0, "raman_active": false, "kinetic_energy": "Se 79%, Nb 17%"}, {"frequency_cm-1": 105, "symmetry": "B1g", "relative_intensity": null, "raman_active": true, "kinetic_energy": "Se 76%, Nb 20%"}, {"frequency_cm-1": 105, "symmetry": "B2u (∥ b)", "relative_intensity": 0, "raman_active": false, "kinetic_energy": "Se 80%, Nb 17%"}, {"frequency_cm-1": 110, "symmetry": "B2g", "relative_intensity": null, "raman_active": true, "kinetic_energy": "Se 79%, Nb 18%"}, {"frequency_cm-1": 118, "symmetry": "B3u (∥ a)", "relative_intensity": 8, "raman_active": false, "kinetic_energy": "Ag 53%, Se 36%"}, {"frequency_cm-1": 120, "symmetry": "B3g", "relative_intensity": null, "raman_active": true, "kinetic_energy": "Ag 53%, Se 35%"}, {"frequency_cm-1": 138, "symmetry": "B1u (∥ c)", "relative_intensity": 3, "raman_active": false, "kinetic_energy": "Se 72%, Ag 27%"}, {"frequency_cm-1": 139, "symmetry": "B1g", "relative_intensity": null, "raman_active": true, "kinetic_energy": "Se 73%, Ag 27%"}, {"frequency_cm-1": 140, "symmetry": "B2g", "relative_intensity": null, "raman_active": true, "kinetic_energy": "Se 71%, Ag 27%"}, {"frequency_cm-1": 140, "symmetry": "B2u (∥ b)", "relative_intensity": 3, "raman_active": false, "kinetic_energy": "Se 71%, Ag 27%"}, {"frequency_cm-1": 153, "symmetry": "Ag", "relative_intensity": null, "raman_active": true, "kinetic_energy": "Se 100%"}, {"frequency_cm-1": 154, "symmetry": "Au", "relative_intensity": null, "raman_active": false, "kinetic_energy": "Se 100%"}, {"frequency_cm-1": 172, "symmetry": "B3u (∥ a)", "relative_intensity": 3, "raman_active": false, "kinetic_energy": "Se 72%, Ag 21%"}, {"frequency_cm-1": 172, "symmetry": "B3g", "relative_intensity": null, "raman_active": true, "kinetic_energy": "Se 72%, Ag 20%"}, {"frequency_cm-1": 244, "symmetry": "Au", "relative_intensity": null, "raman_active": false, "kinetic_energy": "Se 100%", "motion": "stretches Nb–Se"}, {"frequency_cm-1": 245, "symmetry": "Ag", "relative_intensity": null, "raman_active": true, "kinetic_energy": "Se 100%", "motion": "stretches Nb–Se"}, {"frequency_cm-1": 309, "symmetry": "B3u (∥ a)", "relative_intensity": 100, "raman_active": false, "kinetic_energy": "Nb 63%, Se 35%", "motion": "stretches Nb–Se"}, {"frequency_cm-1": 311, "symmetry": "B3g", "relative_intensity": null, "raman_active": true, "kinetic_energy": "Nb 62%, Se 36%", "motion": "stretches Nb–Se"}, {"frequency_cm-1": 312, "symmetry": "B2u (∥ b)", "relative_intensity": 50, "raman_active": false, "kinetic_energy": "Nb 60%, Se 40%", "motion": "stretches Nb–Se"}, {"frequency_cm-1": 315, "symmetry": "B1u (∥ c)", "relative_intensity": 32, "raman_active": false, "kinetic_energy": "Nb 59%, Se 41%", "motion": "stretches Nb–Se"}, {"frequency_cm-1": 315, "symmetry": "B2g", "relative_intensity": null, "raman_active": true, "kinetic_energy": "Nb 59%, Se 40%", "motion": "stretches Nb–Se"}, {"frequency_cm-1": 320, "symmetry": "B1g", "relative_intensity": null, "raman_active": true, "kinetic_energy": "Nb 57%, Se 42%", "motion": "stretches Nb–Se"}]}, "structure": {"origin_choice": 2, "cell": {"a": 6.097, "b": 14.423, "c": 25.071}, "sites": [["Cs", "16g", 0.125, 0.125, 0.4442], ["Ag", "8a", 0.125, 0.125, 0.125], ["Nb", "8b", 0.125, 0.125, 0.625], ["Se", "32h", 0.0965, 0.2761, 0.9316]], "relaxed_in": "r²SCAN+rVV10", "starting_structure": "a measured one from the Crystallography Open Database"}, "ground_state": {"method": "r²SCAN+rVV10", "program": "dft", "energy_above_hull_meV_per_atom": 0, "magnetic_order": "none"}, "notes_on_the_results": {"notes": ["The Born charges, as means over directions and each element's atoms, are 1.33 for Cs, 0.40 for Ag, 2.14 for Nb and −1.30 for Se. A line's dipole needn't follow from the mean Born charges, since their principal values run from 1.35 to 3.21 for Nb and from −2.48 to −0.55 for Se.", "The lowest vibration at Γ, at 17 cm⁻¹, is too near zero to tell whether the crystal would distort."]}, "run_times": {"this_property": ["r²SCAN+rVV10 finite-difference Γ-point phonons with their ground state (16 atoms, 45 k-points): 2.3 min on 16 vCPUs (AMD EPYC).", "r²SCAN DFPT permittivity and Born charges with their ground state (16 atoms, 45 k-points, further k-points of its own for the field's response): 23 s on 16 vCPUs (AMD EPYC).", "Together these used 42 vCPU-minutes."]}}